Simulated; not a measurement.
{"formula": "Ba2NpO2(PO4)2", "space_group": "C2/m", "property": "band gap", "method": {"name": "HSE06, without phonons or spin–orbit coupling", "program": "dft", "known_error": "We have no test on such magnets, and in our tests on four magnetic dioxides of actinides HSE06 missed the measured gap by 0.3 eV on average."}, "notes": ["The least direct gap is taken within one spin.", "Spin–orbit coupling, which is left out, splits a partly filled f shell, and may change this gap markedly.", "Coordinates of k are in the reciprocal axes of the conventional cell.", "The remaining notes are on the crystal's structure and ground state.", "A partly filled 5f shell has several states in r²SCAN, and a calculation can end in one that is up to 0.1 eV per atom above the lowest, with another gap and another ranking of the magnetic orders.", "The ground state's moments on neptunium are the spins alone, without the orbital moments that spin–orbit coupling brings. The real moments on neptunium, and their order, may be quite different, or they may vanish.", "r²SCAN puts the filled 5f levels of neptunium too high and the empty ones too low, so the real gap may be much wider than r²SCAN's, as it was by 1.5 to 2 eV in our tests of three dioxides.", "r²SCAN can choose the wrong magnetic order, or give one to a crystal that really has none."], "caution": "The crystal's structure or ground state is in some doubt; see the notes after the results.", "values": {"band_gap_eV": 3.7, "gap_type": "indirect, but nearly direct", "valence_top_at": "Γ", "conduction_bottom_at": "zone-boundary point k = (1, 0, −0.5)", "least_direct_gap_eV": 3.72, "least_direct_gap_at": "zone-boundary point k = (0.5, 0.5, −0.5)", "band_gap_with_spin_orbit_eV": null, "sizes_of_the_largest_moments_within_atomic_spheres_μB": {"Np": 0.8}}, "structure": {"cell": {"a": 12.574, "b": 5.456, "c": 7.008, "beta": 103.03}, "sites": [["Ba", "4i", 0.3375, 0, 0.2928], ["Np", "2a", 0, 0, 0], ["P", "4i", 0.3526, 0, 0.7755], ["O", "4i", 0.0297, 0, 0.7651], ["O", "4i", 0.2433, 0, 0.6291], ["O", "4i", 0.4483, 0, 0.6772], ["O", "8j", 0.1409, 0.2734, 0.0843]], "relaxed_in": "r²SCAN", "starting_structure": "a guess, made by putting other elements into another crystal's structure, and relaxing or resizing it with learned potentials"}, "ground_state": {"method": "r²SCAN", "program": "dft", "energy_above_hull_meV_per_atom": 0, "band_gap_eV": 1.46, "band_gap_with_spin_orbit_eV": 1.07, "magnetic_order": "ferromagnetic", "kind_of_order_is_decided_in_this_method": false}, "notes_on_the_results": {"notes": ["Both edges belong to the majority spin.", "HSE06 with spin–orbit coupling isn't set up here for magnets. The change that the coupling makes in r²SCAN would leave a gap of 3.31 eV, but what it does to this partly filled shell there needn't hold in HSE06.", "The remaining notes are on the crystal's structure and ground state.", "The magnetic order is undecided, since the lowest states are too close to rank with confidence.", "The gap depends on the order: in r²SCAN and on the same k-points, another state, with opposed spins and no net moment, has a gap that is 0.06 eV wider."]}, "run_times": {"this_property": ["HSE06 single point with band energies, 2 runs (15 atoms, 36 k-points, bands at 5 k-points, spin-polarised): 2.1 to 3.8 min each on 16 vCPUs.", "PBEsol+U single point, 2 runs (15 atoms, 15 k-points, spin-polarised): 11 to 14 s each on 4 vCPUs (Intel Xeon).", "PBEsol+U search for the lowest filling of the orbitals (15 atoms, 15 k-points, spin-polarised, light settings): 37 s on 4 vCPUs (Intel Xeon).", "Together these used 98 vCPU-minutes."]}}